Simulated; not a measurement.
{"formula": "BiTe", "space_group": "P-3m1", "property": "electron–phonon coupling and superconductivity", "method": {"name": "An attempt at harmonic phonons and their coupling to the electrons by linear response in r²SCAN, without spin–orbit coupling", "program": "dft", "known_error": "In our tests, several metals that have been made had an imaginary phonon in PBEsol, and of the 48 that didn't, three had one in r²SCAN."}, "notes": ["The second relaxation and the linear response have no dispersion forces."], "caution": "The crystal's structure or ground state is in some doubt; see the notes after the results.", "values": {"electron_phonon_coupling_lambda": null, "superconducting_temperature_K": null}, "structure": {"cell": {"a": 4.422, "c": 24.746}, "sites": [["Bi", "2c", 0, 0, 0.1277], ["Bi", "2d", "1/3", "2/3", 0.2911], ["Bi", "2d", "1/3", "2/3", 0.5335], ["Te", "2c", 0, 0, 0.3604], ["Te", "2d", "1/3", "2/3", 0.0593], ["Te", "2d", "1/3", "2/3", 0.7902]], "relaxed_in": "r²SCAN+rVV10", "starting_structure": "a measured one from the Crystallography Open Database"}, "ground_state": {"method": "r²SCAN+rVV10", "program": "dft", "energy_above_hull_meV_per_atom": 4, "magnetic_order": "none"}, "notes_on_the_results": {"notes": ["No value is given. Its phonons are real at the calculated wavevectors but come out imaginary between them, as they do in a crystal that is nearly unstable, or on a mesh that is too coarse. One such is 1.1i meV, at q = (0, 0, 0.5) in the reciprocal axes of the cell that is given, which may be a real instability or the interpolation's fault. There were 2 runs, in which the phonons' mesh, the k-points and the Fermi surface's mesh stood for supercells of the following widths. At 13, 27 and 80 Å, some phonons came out imaginary between the calculated wavevectors. At 18, 36 and 107 Å, the same happened. No larger mesh was tried, by our limits on a calculation's memory and time. For the linear response, the crystal was first relaxed again in r²SCAN, where its volume is 3.9% larger, its cell's proportions change by 2% and its atoms move by up to 0.12 Å. Spin–orbit coupling is left out, which may matter with Bi.", "The remaining notes are on the crystal's structure and ground state.", "The ground state's bands, in r²SCAN+rVV10, touch or overlap only slightly, and that functional can close a real gap.", "Spin–orbit coupling takes the ground state's density of states at the Fermi level from 0.02 to 0.07 per eV per atom."]}, "run_times": {"this_property": ["r²SCAN single point (12 atoms, 25 k-points): 8 s on 4 vCPUs (AMD EPYC).", "r²SCAN relaxation, 3 runs (12 atoms): from 12 s (144 k-points, 5 steps) to 18 s (98 k-points, 6 steps) on 16 vCPUs (AMD EPYC), summing to 44 s.", "r²SCAN DFPT electron–phonon coupling with its ground state, Boltzmann resistivity and Eliashberg equations, stopped early after an imaginary phonon, 2 runs (12 atoms): 2.6 h (72 k-points, 9-point q-mesh) and 7.5 h (128 k-points, 16-point q-mesh) on 60 vCPUs (Intel Xeon).", "Together these used 603 vCPU-hours."]}}